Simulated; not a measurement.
{"formula": "Zn2V3O8", "space_group": "C2/m", "property": "effective masses", "method": {"name": "r²SCAN+U without spin–orbit coupling or phonons, as the bare bands' conductivity masses, averaged over each edge's carriers at 300 K", "program": "The DFT code and BoltzTraP2 26.3.1"}, "notes": ["A carrier's mass is the harmonic mean over directions.", "The distance to the next band is the least at one k-point, among the states within 0.1 eV of the edge.", "The masses are averaged over magnetic domains.", "The moments are held in their order, which a real crystal may have lost at 300 K. Another order, even of nearly the same energy, can halve or double a heavy mass.", "These masses can depend strongly on the U, and with the same U two codes differed by a quarter in one of our tests. Real carriers in such a crystal may hop as small polarons, which are left out.", "The remaining notes are on the crystal's structure and ground state.", "r²SCAN+U can choose the wrong magnetic order, or give one to a crystal that really has none.", "A U can give moments to a compound with one d electron that really has none, as it does the metal SrVO₃, and VO₂, whose ions really pair."], "caution": "Some of these results are doubtful; see the notes after them.", "values": {"electron_mass_mₑ": 7.8, "electron_masses_by_direction_mₑ": {"at 5° from the normal to the ab plane": 3.1, "at 5° from a": 32, "along b": 32}, "electron_density_of_states_mass_mₑ": 12, "effective_density_of_conduction_states_at_300_K_per_cm3": 9.9e+20, "distance_to_the_next_conduction_band_of_its_spin_eV": 0.24, "hole_mass_mₑ": 8.0, "hole_masses_by_direction_mₑ": {"along b": 5.0, "at 19° from c": 7.0, "at 19° from the normal to the bc plane": 32}, "hole_density_of_states_mass_mₑ": 10, "effective_density_of_valence_states_at_300_K_per_cm3": 8.5e+20, "distance_to_the_next_valence_band_of_its_spin_eV": 0.0}, "structure": {"cell": {"a": 9.859, "b": 5.848, "c": 4.905, "beta": 102.15}, "sites": [["Zn", "4i", 0.2892, 0, 0.9081], ["V", "2a", 0, 0, 0], ["V", "4h", 0, 0.2655, 0.5], ["O", "4i", 0.0997, 0, 0.356], ["O", "4i", 0.3948, 0, 0.6152], ["O", "8j", 0.1189, 0.2281, 0.8552]], "relaxed_in": "r²SCAN+U (U = 1 eV on V)", "starting_structure": "a calculated one from the Alexandria database"}, "ground_state": {"method": "r²SCAN+U", "program": "dft", "energy_above_hull_meV_per_atom": 46, "magnetic_order": "antiferromagnetic"}, "notes_on_the_results": {"notes": ["The gap of these bands, 1.09 eV, is well under HSE06's, 2.57, but HSE06 can overstate the gaps of such compounds, so either may be the nearer.", "The magnetic cell is twice as large as the crystal's primitive cell. That folds the bands, so the next band can be the same one, brought from another wavevector.", "The remaining notes are on the crystal's structure and ground state.", "Another structure of this formula, one from the Materials Project in space group P31c, lies 18 meV per atom below the crystal."], "on_the_method": {"known_error": "We have no test on magnets or on bands as narrow as its electrons' and holes', whose masses depend strongly on the functional and the U, and whose real carriers often hop as small polarons."}}, "run_times": {"this_property": ["r²SCAN+U single point with band energies, 6 runs (26 atoms, 192 k-points, spin-polarised): from 17 s (bands at 2 k-points) to 72 s (bands at 320 k-points) on 16 vCPUs (AMD EPYC), summing to 4.6 min.", "BoltzTraP2, band interpolation and Boltzmann transport (26 atoms, 14 bands, 502 irreducible k-points): 13 s on 4 vCPUs (AMD EPYC).", "Together these used 75 vCPU-minutes."]}}